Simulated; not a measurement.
{"formula": "Y2(CN2)3", "space_group": "C2/m", "property": "Bader charges", "method": {"name": "r²SCAN, with Bader's analysis of the density", "program": "our DFT code", "known_error": "In our tests on over 100 crystals, our DFT code's and VASP's mean charges of an element differed by 0.01 e in the median, and by about 0.3 e at most, in perchlorates, where our DFT code's match a calculation with all the electrons."}, "notes": ["A Bader charge is not an oxidation state: in a salt it's usually smaller, and in an alloy it also counts how the atoms share the space.", "Our own script averages the atoms' charges, and gives any maximum of the density on a bond between two like atoms of a non-metal or metalloid to those atoms.", "The remaining notes are on the crystal's structure and ground state.", "The gap in r²SCAN is typically 20 to 30% too narrow, by our tests."], "structure": {"cell": {"a": 14.299, "b": 3.779, "c": 5.219, "beta": 95.94}, "sites": [["Y", "4i", 0.1342, 0, 0.5704], ["C", "2a", 0, 0, 0], ["C", "4i", 0.3284, 0, 0.9057], ["N", "4i", 0.0119, 0, 0.2354], ["N", "4i", 0.31, 0, 0.6682], ["N", "4i", 0.3434, 0, 0.1376]], "relaxed_in": "r²SCAN", "starting_structure": "a calculated one from the Materials Cloud three-dimensional crystals database, as copied in the data set Massive Atomic Diversity"}, "values": {"mean_charges_e": {"Y": 2.24, "C": 1.79, "N": -1.64}, "mean_basin_volumes_Å3": {"Y": 13.2, "C": 5.8, "N": 16.1}}, "ground_state": {"method": "r²SCAN", "program": "our DFT code", "energy_above_hull_meV_per_atom": 0, "magnetic_order": "none"}, "run_times": {"this_property": ["Our DFT code, r²SCAN single point with Bader charges (11 atoms, 288 k-points): 23 s on 4 vCPUs (AMD EPYC)."]}}